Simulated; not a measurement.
{"formula": "ZnSe", "space_group": "F-43m", "property": "the gap and the moments in a hybrid functional", "method": {"name": "a hybrid functional, starting from the crystal as relaxed in r²SCAN", "program": "dft", "settings": {"hybrid": "PBE0"}, "run_in": "PBE0", "as_run": ["The DFT code calculated the crystal as relaxed in r²SCAN, with no atom moved, in PBE0, which has 25% exact exchange at every range, with the rest of exchange and correlation from PBE."], "in_general": "Bands and any moments are made self-consistent in the hybrid from the ground state's magnetic order, with atoms held and without spin–orbit coupling. The less a crystal screens, the more exact exchange it needs. In our tests against 125 nonmagnetic solids' measured gaps, HSE06 was mostly nearer where PBE0 gave under 5 eV, which averaged 0.5 too wide. PBE0 was nearer above. Beyond 6.5 eV both fell short. The DFT code gives the levels and the moments, and our own scripts find the band edges among them."}, "notes": ["The DFT code calculated the crystal as relaxed in r²SCAN, with no atom moved, in PBE0, which has 25% exact exchange at every range, with the rest of exchange and correlation from PBE."], "values": {"band_gap_by_PBE0_in_eV": 3.04}, "structure": {"cell": {"a": 5.666}, "sites": [["Zn", "4a", 0, 0, 0], ["Se", "4c", 0.25, 0.25, 0.25]], "relaxed_in": "r²SCAN", "starting_structure": "a measured one from the Crystallography Open Database"}, "notes_on_the_results": {"notes": ["Band gap (PBE0): 3.04 eV, direct, at Γ. r²SCAN's own gap is 1.86 eV, and direct."]}, "run_times": {"this_calculation": ["PBE0 single point (2 atoms, 6×6×6 k-mesh): 3 s on 16 vCPUs (Intel Xeon)."]}}